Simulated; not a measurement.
{"formula": "CaV3Sb4", "space_group": "Fmmm", "property": "orbital make-up of the electronic states", "method": {"name": "r²SCAN, with Löwdin's projections of the states", "program": "our DFT code", "known_error": "In our tests on 61 crystals, our DFT code and VASP agreed within 0.05 eV on a centre and 1 point on a share nine times in ten, but another choice of orbitals often changes a share by 10 to 60% of itself, and typically moves a centre by 0.1 eV, or by 0.3 for an early metal's d and 0.7 for a metal's p."}, "notes": ["Our DFT code projects the states on free atoms' orbitals, made orthogonal by Löwdin's method, and our own script averages over energy, so counts and shares are approximate.", "A shell's centre is the mean energy of the middle 80% of its filled states, over all its element's atoms, and its marks are the means around their 10% and 90% points. Its count includes its share of the bonds, so a formally empty shell has one too.", "Energies are from the Fermi level, and states are counted down to −17 eV. A shell may have gaps between its marks, so its centre is a mean and needn't be a level. Weight in a distant band can pull a mark far out, and the centre too.", "Densities of states are of both spins, and are converged to about 5%, except beside narrow peaks and in dips. Those at the Fermi level are averaged over about 0.1 eV, so beside a steep edge they take in its tail.", "The rest of the states lies in shells that aren't named, such as most elements' outer s, or in no orbital, as between the atoms. Most metals' empty p shells aren't projected on, so their neighbours' counts and shares take in part of that weight.", "The empty d shell of Ca is projected on for the shares, and not for the counts.", "The d shell of Ca is wide enough to take in part of the neighbours' states, so its weight at the Fermi level can be too high.", "These states are calculated without spin–orbit coupling, which would split Sb 5p.", "The remaining notes are on the crystal's structure and ground state.", "r²SCAN can give a metal moments that are too large, or that the real one lacks, and can choose the wrong order.", "r²SCAN's large moments on V made several metals' volumes over 5% too large in our tests."], "caution": "The crystal's structure or ground state is in some doubt; see the notes after the results.", "structure": {"cell": {"a": 5.673, "b": 10.084, "c": 24.122}, "sites": [["Ca", "8i", 0, 0, 0.1954], ["V", "8i", 0, 0, 0.4127], ["V", "16j", 0.25, 0.25, 0.0928], ["Sb", "8h", 0, 0.328, 0], ["Sb", "8i", 0, 0, 0.0645], ["Sb", "16m", 0, 0.156, 0.3179]], "relaxed_in": "r²SCAN", "starting_structure": "a calculated one from the Open Quantum Materials Database"}, "values": {"filled_shells": {"V 3d": {"electrons_per_atom": 4.0, "centre_eV": -1.74, "lower_mark_eV": -4.2, "upper_mark_eV": -0.4}, "Sb 5s": {"electrons_per_atom": 1.7, "centre_eV": -9.79, "lower_mark_eV": -11.4, "upper_mark_eV": -5.7}, "Sb 5p": {"electrons_per_atom": 3.7, "centre_eV": -3.31, "lower_mark_eV": -6.0, "upper_mark_eV": -1.2}}, "states_at_the_fermi_level_per_eV_per_atom": 0.44, "mean_states_per_eV_per_atom_in_ranges_from_the_fermi_level": {"−1.5 to 0 eV": 0.66, "−0.3 to 0 eV": 0.55, "0 to 0.3 eV": 0.42, "0 to 1.5 eV": 0.76}, "shares_at_the_fermi_level_percent": {"V 3d": 70, "Sb 5p": 20, "Ca 3d": 4, "Sb 5s": 1, "the rest": 4}, "states_at_the_fermi_level_per_eV_per_atom_of_its_element": {"Ca 3d": 0.15, "V 3d": 0.81, "Sb 5s": 0.012, "Sb 5p": 0.17}}, "ground_state": {"method": "r²SCAN", "program": "our DFT code", "energy_above_hull_meV_per_atom": 56, "magnetic_order": "antiferromagnetic"}, "notes_on_the_results": {"notes": ["Within 1.5 eV of the Fermi level the density of states, per eV and atom and averaged over about 0.1 eV, is highest (1.12) at the lower end of that range. Within 1.5 eV of the Fermi level it is lowest (0.37) at +0.10 eV.", "The remaining notes are on the crystal's structure and ground state.", "In its magnetic order, a distortion shifts atoms by up to 0.09 Å, which is averaged out in the structure that is given."]}, "run_times": {"this_property": ["Our DFT code, r²SCAN single point with density of states, 2 runs (32 atoms, 196 k-points, 1,008-point k-mesh for the density of states, spin-polarised): 21 to 26 min each on 16 vCPUs (AMD EPYC).", "Of these, the runs added for the analysis of the shells (methods run: r²SCAN) used 6.9 vCPU-hours.", "Of these, the runs added for the analysis of the Fermi level (methods run: r²SCAN) used 5.6 vCPU-hours.", "A calculation may also rest on runs that weren't added for it."]}}